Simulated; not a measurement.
{"series": "2 H, at the vacancy that O214 leaves in a stack of amorphous Al₂O₃ on amorphous InGa₃Zn₂O₈, and in stacks made from the same glass, by the channel's share of In among In and Ga", "what_changes": "the channel's share of In among In and Ga, and with it the glass's own bonds and built-in field, as it rearranged when its cations were replaced. So a change between members is partly an accident of this small cell, and needn't have the sign of the mean over a film", "about": "These values are gathered from the members' own records, and the series may have further members that aren't given here. A pair of members is compared in the methods that have both. The methods disagree on it if two put it in opposite orders, each by more than any stated margin, and it's otherwise too close to tell if one is within that margin. Signs are counted likewise. A percentage is null where the mean size is within the margin. Agreement between methods doesn't show that they're right.", "quantities": [{"quantity": "the binding energy against the free atoms or radicals, in eV, with the Fermi level at mid-gap in the material that each member names"}, {"quantity": "the energy that passivation takes up, in eV, with atoms exchanged with their elements and the Fermi level at mid-gap in the material that each member names"}, {"quantity": "the level +4/+2 with the passivant, in eV over the valence edge of the material that each member names", "methods_and_checks": [{"for": ["25%: a vacancy of O, with amorphous InGa₃Zn₂O₈", "75%: a vacancy of O, with amorphous In₃GaZn₂O₈"], "about": "Plane-wave PAW DFT, with waves that fade out about a cutoff of 510 eV and end at 561, the one k-point (¼, ¼, ¼) and 0.01 eV of Gaussian smearing. The meta-GGA r²SCAN and the screened hybrid HSE06 each relaxed all the atoms, at a fixed lattice. The learned potential PET-MAD proposed the forms. Each defect is in its lowest held charge, and a group such as OH is whole unless a note says otherwise. A layer's band edges are calculated apart, in the same functional on a k-mesh, and lined up by the potential at its inner atoms. They are the bulk material's, and lack a thin layer's confinement, though a monolayer's are those of the lone sheet. A crystal's have r²SCAN's shift from spin–orbit coupling, which nothing else has, and a glass's lie in the tails of its bands. Against 10 measured activation energies of H₂'s reaction with dangling bonds and of the H's loss, with zero-point terms, HSE06 was 0.35 eV off on average (16% of their size). That missed our marks, but beat predicting no change between like cases. The others' mean misses were: HISS 0.36 eV (17%), r²SCAN 0.39 eV (18%). At the Si and Ge of a channel, its barriers counted from H₂ in the gas were on average 0.33 eV too low (21%), and its energies to free an H atom 0.48 eV too high (18%). Some of the measured barriers count from H₂ dissolved in the oxide, which could move that first error by 0.1 eV (6%) either way. Those are all in Si, SiGe, SiC or SiO₂, and no other material's, passivant's or step's energy was checked. r²SCAN's anharmonic X–H stretches were on average 2.6% from 12 measured ones, some of them on free surfaces. That failed our check, as it did no better between like cases than predicting no change. Against 10 measured levels of dangling bonds at Si and SiC under SiO₂, HSE06 was 0.58 eV off on average (28% of the gap). That failed our check, as it did no better between like cases than predicting no change. On Si its +1/0 levels were on average 0.31 eV too low (28%), and its 0/−1 levels 0.13 eV too high (12%). On SiC those of a C adatom over a second-layer C, which may not be the measured centre, were 2.01 eV too high (62%). Against 46 measured levels of main-group defects in bulk crystals, placed in the middle of such stacks' channels, HSE06 gave a value for 43, and was 0.13 eV off on average (7% of the gap). That missed our marks, but beat predicting no change between like cases. Against 24 measured levels of transition metals placed likewise, HSE06 was 0.18 eV off on average (13% of the gap). That passed our check. Against 9 measured levels in insulators, which are less surely assigned, HSE06 gave a value for 7, and was 0.54 eV off on average (8% of the insulator's calculated gap), mostly too low. That missed our marks, but beat predicting no change between like cases. Against 36 measured valence offsets at insulators, HSE06 was 0.73 eV off on average (36% of their size), mostly too low. That missed our marks, but beat predicting no change between like cases. HSE06's isotropic hyperfine couplings were a median of 22% from 9 measured ones. That missed our marks, but beat predicting no change between like cases."}, {"for": ["50%: a vacancy of O, with amorphous InGaZnO₄"], "about": "Plane-wave PAW DFT, with waves that fade out about a cutoff of 510 eV and end at 561, the one k-point (¼, ¼, ¼) and 0.01 eV of Gaussian smearing. The meta-GGA r²SCAN and the screened hybrid HSE06 each relaxed all the atoms, at a fixed lattice. The learned potential PET-MAD proposed the forms. Each defect is in its lowest held charge, and a group such as OH is whole unless a note says otherwise. A layer's band edges are calculated apart, in the same functional on a k-mesh, and lined up by the potential at its inner atoms. They are the bulk material's, and lack a thin layer's confinement, though a monolayer's are those of the lone sheet. A crystal's have r²SCAN's shift from spin–orbit coupling, which nothing else has, and a glass's lie in the tails of its bands. Against 10 measured activation energies of H₂'s reaction with dangling bonds and of the H's loss, with zero-point terms, HSE06 was 0.35 eV off on average (16% of their size). That missed our marks, but beat predicting no change between like cases. The others' mean misses were: HISS 0.36 eV (17%), r²SCAN 0.39 eV (18%). At the Si and Ge of a channel, its barriers counted from H₂ in the gas were on average 0.33 eV too low (21%), and its energies to free an H atom 0.48 eV too high (18%). Some of the measured barriers count from H₂ dissolved in the oxide, which could move that first error by 0.1 eV (6%) either way. Those are all in Si, SiGe, SiC or SiO₂, and no other material's, passivant's or step's energy was checked. r²SCAN's anharmonic X–H stretches were on average 2.6% from 12 measured ones, some of them on free surfaces. That failed our check, as it did no better between like cases than predicting no change. Against 10 measured levels of dangling bonds at Si and SiC under SiO₂, HSE06 was 0.58 eV off on average (28% of the gap). That failed our check, as it did no better between like cases than predicting no change. On Si its +1/0 levels were on average 0.31 eV too low (28%), and its 0/−1 levels 0.13 eV too high (12%). On SiC those of a C adatom over a second-layer C, which may not be the measured centre, were 2.01 eV too high (62%). Against 46 measured levels of main-group defects in bulk crystals, placed in the middle of such stacks' channels, HSE06 gave a value for 43, and was 0.13 eV off on average (7% of the gap). That missed our marks, but beat predicting no change between like cases. Against 24 measured levels of transition metals placed likewise, HSE06 was 0.18 eV off on average (13% of the gap). That passed our check. Against 9 measured levels in insulators, which are less surely assigned, HSE06 gave a value for 7, and was 0.54 eV off on average (8% of the insulator's calculated gap), mostly too low. That missed our marks, but beat predicting no change between like cases. Against 36 measured valence offsets at insulators, HSE06 was 0.73 eV off on average (36% of their size), mostly too low. That missed our marks, but beat predicting no change between like cases. HSE06's isotropic hyperfine couplings were a median of 22% from 9 measured ones. That missed our marks, but beat predicting no change between like cases. For amorphous Al₂O₃ on amorphous InGaZnO₄, the HSE06 barrier for holes from amorphous InGaZnO₄ into amorphous Al₂O₃, as a mean over its interfaces, is 1.21 eV (127%) under one laboratory's measurement, and has the opposite sign, so which side's band edge is the higher is probably wrong here."}], "members": [{"member": "25%: a vacancy of O, with amorphous InGa₃Zn₂O₈", "note": "In HSE06's charge +4 the passivant has left the vacancy's neighbours, and bonds only to O197 and O93. That charge's energies and levels are those of the open vacancy with the passivant beside it. Bare: In r²SCAN charge 0 lies 0.20 eV lower, by its relaxation alone, once the defect has moved to a site nearby, which isn't counted here. Bare: In HSE06 these atoms have left their sites in the clean stack, by up to 1.8 Å: in charge +2, Al148. The energies and levels of such a charge include that rearrangement. With the passivant: In HSE06 these atoms have left their sites in the clean stack, by up to 1.9 Å: in charge +4, +2 and 0, Al148. The energies and levels of such a charge include that rearrangement. With the passivant: In charge +4 the atoms ended in different forms in HSE06 and r²SCAN, so part of their difference is one of structure.", "HSE06": 2.4, "HISS": 2.98, "TASK": 1.34, "r²SCAN": 1.45}, {"member": "50%: a vacancy of O, with amorphous InGaZnO₄", "note": "In HSE06's charge +4 the passivant has left the vacancy's neighbours, and bonds only to O197 and O93. That charge's energies and levels are those of the open vacancy with the passivant beside it. Bare: In HSE06 these atoms have left their sites in the clean stack, by up to 1.7 Å: in charge +2, Zn46, Zn49, Al148 and Al177. The energies and levels of such a charge include that rearrangement. With the passivant: In HSE06 these atoms have left their sites in the clean stack, by up to 1.7 Å: in charge +4, Zn46, Al148 and Al177. The energies and levels of such a charge include that rearrangement. With the passivant: In charge +2 the atoms ended in different forms in HSE06 and r²SCAN, so part of their difference is one of structure.", "HSE06": 2.29, "HISS": 2.8, "TASK": 1.42, "r²SCAN": 1.34}, {"member": "75%: a vacancy of O, with amorphous In₃GaZn₂O₈", "note": "In HSE06's charge +4 the passivant has left the vacancy's neighbours, and bonds only to O197 and O267. The vacancy has itself moved or spread, so that charge's energies and levels include a rearrangement, which the bare defect's may lack. Bare: In r²SCAN charge +2 lies 0.45 eV lower, by its relaxation alone, once the defect has moved to a site nearby, which isn't counted here. Bare: In HSE06 these atoms have left their sites in the clean stack, by up to 1.5 Å: in charge +2, +1 and 0, Al148. The energies and levels of such a charge include that rearrangement. Bare: In HSE06's charge +2 the stack has rebonded well beyond the defect, and an atom over 5 Å away has moved by over 1 Å. Its energy and levels include that rearrangement. With the passivant: In HSE06's charge +4 every held start rebonded, so that the defect left the site at which it was made, or spread into the glass. A level to a charge that stayed includes that rearrangement, which needn't be undone when the carrier returns. With the passivant: In HSE06 these atoms have left their sites in the clean stack, by up to 1.8 Å: in charge +2, Al148. The energies and levels of such a charge include that rearrangement.", "HSE06": 2.03, "HISS": 2.44, "TASK": 1.22}]}, {"quantity": "the level +2/+1 with the passivant, in eV over the valence edge of the material that each member names", "methods_and_checks": [{"for": ["25%: a vacancy of O, with amorphous InGa₃Zn₂O₈"], "about": "Plane-wave PAW DFT, with waves that fade out about a cutoff of 510 eV and end at 561, the one k-point (¼, ¼, ¼) and 0.01 eV of Gaussian smearing. The meta-GGA r²SCAN and the screened hybrid HSE06 each relaxed all the atoms, at a fixed lattice. The learned potential PET-MAD proposed the forms. Each defect is in its lowest held charge, and a group such as OH is whole unless a note says otherwise. A layer's band edges are calculated apart, in the same functional on a k-mesh, and lined up by the potential at its inner atoms. They are the bulk material's, and lack a thin layer's confinement, though a monolayer's are those of the lone sheet. A crystal's have r²SCAN's shift from spin–orbit coupling, which nothing else has, and a glass's lie in the tails of its bands. Against 10 measured activation energies of H₂'s reaction with dangling bonds and of the H's loss, with zero-point terms, HSE06 was 0.35 eV off on average (16% of their size). That missed our marks, but beat predicting no change between like cases. The others' mean misses were: HISS 0.36 eV (17%), r²SCAN 0.39 eV (18%). At the Si and Ge of a channel, its barriers counted from H₂ in the gas were on average 0.33 eV too low (21%), and its energies to free an H atom 0.48 eV too high (18%). Some of the measured barriers count from H₂ dissolved in the oxide, which could move that first error by 0.1 eV (6%) either way. Those are all in Si, SiGe, SiC or SiO₂, and no other material's, passivant's or step's energy was checked. r²SCAN's anharmonic X–H stretches were on average 2.6% from 12 measured ones, some of them on free surfaces. That failed our check, as it did no better between like cases than predicting no change. Against 10 measured levels of dangling bonds at Si and SiC under SiO₂, HSE06 was 0.58 eV off on average (28% of the gap). That failed our check, as it did no better between like cases than predicting no change. On Si its +1/0 levels were on average 0.31 eV too low (28%), and its 0/−1 levels 0.13 eV too high (12%). On SiC those of a C adatom over a second-layer C, which may not be the measured centre, were 2.01 eV too high (62%). Against 46 measured levels of main-group defects in bulk crystals, placed in the middle of such stacks' channels, HSE06 gave a value for 43, and was 0.13 eV off on average (7% of the gap). That missed our marks, but beat predicting no change between like cases. Against 24 measured levels of transition metals placed likewise, HSE06 was 0.18 eV off on average (13% of the gap). That passed our check. Against 9 measured levels in insulators, which are less surely assigned, HSE06 gave a value for 7, and was 0.54 eV off on average (8% of the insulator's calculated gap), mostly too low. That missed our marks, but beat predicting no change between like cases. Against 36 measured valence offsets at insulators, HSE06 was 0.73 eV off on average (36% of their size), mostly too low. That missed our marks, but beat predicting no change between like cases. HSE06's isotropic hyperfine couplings were a median of 22% from 9 measured ones. That missed our marks, but beat predicting no change between like cases."}, {"for": ["50%: a vacancy of O, with amorphous InGaZnO₄"], "about": "Plane-wave PAW DFT, with waves that fade out about a cutoff of 510 eV and end at 561, the one k-point (¼, ¼, ¼) and 0.01 eV of Gaussian smearing. The meta-GGA r²SCAN and the screened hybrid HSE06 each relaxed all the atoms, at a fixed lattice. The learned potential PET-MAD proposed the forms. Each defect is in its lowest held charge, and a group such as OH is whole unless a note says otherwise. A layer's band edges are calculated apart, in the same functional on a k-mesh, and lined up by the potential at its inner atoms. They are the bulk material's, and lack a thin layer's confinement, though a monolayer's are those of the lone sheet. A crystal's have r²SCAN's shift from spin–orbit coupling, which nothing else has, and a glass's lie in the tails of its bands. Against 10 measured activation energies of H₂'s reaction with dangling bonds and of the H's loss, with zero-point terms, HSE06 was 0.35 eV off on average (16% of their size). That missed our marks, but beat predicting no change between like cases. The others' mean misses were: HISS 0.36 eV (17%), r²SCAN 0.39 eV (18%). At the Si and Ge of a channel, its barriers counted from H₂ in the gas were on average 0.33 eV too low (21%), and its energies to free an H atom 0.48 eV too high (18%). Some of the measured barriers count from H₂ dissolved in the oxide, which could move that first error by 0.1 eV (6%) either way. Those are all in Si, SiGe, SiC or SiO₂, and no other material's, passivant's or step's energy was checked. r²SCAN's anharmonic X–H stretches were on average 2.6% from 12 measured ones, some of them on free surfaces. That failed our check, as it did no better between like cases than predicting no change. Against 10 measured levels of dangling bonds at Si and SiC under SiO₂, HSE06 was 0.58 eV off on average (28% of the gap). That failed our check, as it did no better between like cases than predicting no change. On Si its +1/0 levels were on average 0.31 eV too low (28%), and its 0/−1 levels 0.13 eV too high (12%). On SiC those of a C adatom over a second-layer C, which may not be the measured centre, were 2.01 eV too high (62%). Against 46 measured levels of main-group defects in bulk crystals, placed in the middle of such stacks' channels, HSE06 gave a value for 43, and was 0.13 eV off on average (7% of the gap). That missed our marks, but beat predicting no change between like cases. Against 24 measured levels of transition metals placed likewise, HSE06 was 0.18 eV off on average (13% of the gap). That passed our check. Against 9 measured levels in insulators, which are less surely assigned, HSE06 gave a value for 7, and was 0.54 eV off on average (8% of the insulator's calculated gap), mostly too low. That missed our marks, but beat predicting no change between like cases. Against 36 measured valence offsets at insulators, HSE06 was 0.73 eV off on average (36% of their size), mostly too low. That missed our marks, but beat predicting no change between like cases. HSE06's isotropic hyperfine couplings were a median of 22% from 9 measured ones. That missed our marks, but beat predicting no change between like cases. For amorphous Al₂O₃ on amorphous InGaZnO₄, the HSE06 barrier for holes from amorphous InGaZnO₄ into amorphous Al₂O₃, as a mean over its interfaces, is 1.21 eV (127%) under one laboratory's measurement, and has the opposite sign, so which side's band edge is the higher is probably wrong here."}], "members": [{"member": "25%: a vacancy of O, with amorphous InGa₃Zn₂O₈", "note": "In HSE06 these two charges are never the lowest together. In HSE06's charge +4 the passivant has left the vacancy's neighbours, and bonds only to O197 and O93. That charge's energies and levels are those of the open vacancy with the passivant beside it. Bare: In r²SCAN charge 0 lies 0.20 eV lower, by its relaxation alone, once the defect has moved to a site nearby, which isn't counted here. Bare: In HSE06 these atoms have left their sites in the clean stack, by up to 1.8 Å: in charge +2, Al148. The energies and levels of such a charge include that rearrangement. With the passivant: In HSE06 these atoms have left their sites in the clean stack, by up to 1.9 Å: in charge +4, +2 and 0, Al148. The energies and levels of such a charge include that rearrangement. With the passivant: In charge +4 the atoms ended in different forms in HSE06 and r²SCAN, so part of their difference is one of structure.", "HSE06": 5.81, "HISS": 6.71, "TASK": 4.94, "r²SCAN": 4.59}, {"member": "50%: a vacancy of O, with amorphous InGaZnO₄", "note": "In HSE06 these two charges are never the lowest together. In HSE06's charge +4 the passivant has left the vacancy's neighbours, and bonds only to O197 and O93. That charge's energies and levels are those of the open vacancy with the passivant beside it. Bare: In HSE06 these atoms have left their sites in the clean stack, by up to 1.7 Å: in charge +2, Zn46, Zn49, Al148 and Al177. The energies and levels of such a charge include that rearrangement. With the passivant: In HSE06 these atoms have left their sites in the clean stack, by up to 1.7 Å: in charge +4, Zn46, Al148 and Al177. The energies and levels of such a charge include that rearrangement. With the passivant: In charge +2 the atoms ended in different forms in HSE06 and r²SCAN, so part of their difference is one of structure.", "HSE06": 5.2, "HISS": 6.06, "TASK": 4.19}], "agreement": {"margin": 0.05, "HISS against HSE06": {"on_each_member's_sign": {"agree": 2, "disagree": 0}, "on_each_pair's_order": {"agree": 1, "disagree": 0}, "mean_difference": 0.88, "mean_absolute_difference_as_percent_of_the_mean_size": 16.0, "mean_absolute_difference_in_changes_between_members_as_percent_of_their_mean_size": 6.6}, "TASK against HSE06": {"on_each_member's_sign": {"agree": 2, "disagree": 0}, "on_each_pair's_order": {"agree": 1, "disagree": 0}, "mean_difference": -0.94, "mean_absolute_difference_as_percent_of_the_mean_size": 17.1, "mean_absolute_difference_in_changes_between_members_as_percent_of_their_mean_size": 23.0}}}, {"quantity": "the level +2/0 with the passivant, in eV over the valence edge of the material that each member names", "methods_and_checks": [{"for": ["25%: a vacancy of O, with amorphous InGa₃Zn₂O₈"], "about": "Plane-wave PAW DFT, with waves that fade out about a cutoff of 510 eV and end at 561, the one k-point (¼, ¼, ¼) and 0.01 eV of Gaussian smearing. The meta-GGA r²SCAN and the screened hybrid HSE06 each relaxed all the atoms, at a fixed lattice. The learned potential PET-MAD proposed the forms. Each defect is in its lowest held charge, and a group such as OH is whole unless a note says otherwise. A layer's band edges are calculated apart, in the same functional on a k-mesh, and lined up by the potential at its inner atoms. They are the bulk material's, and lack a thin layer's confinement, though a monolayer's are those of the lone sheet. A crystal's have r²SCAN's shift from spin–orbit coupling, which nothing else has, and a glass's lie in the tails of its bands. Against 10 measured activation energies of H₂'s reaction with dangling bonds and of the H's loss, with zero-point terms, HSE06 was 0.35 eV off on average (16% of their size). That missed our marks, but beat predicting no change between like cases. The others' mean misses were: HISS 0.36 eV (17%), r²SCAN 0.39 eV (18%). At the Si and Ge of a channel, its barriers counted from H₂ in the gas were on average 0.33 eV too low (21%), and its energies to free an H atom 0.48 eV too high (18%). Some of the measured barriers count from H₂ dissolved in the oxide, which could move that first error by 0.1 eV (6%) either way. Those are all in Si, SiGe, SiC or SiO₂, and no other material's, passivant's or step's energy was checked. r²SCAN's anharmonic X–H stretches were on average 2.6% from 12 measured ones, some of them on free surfaces. That failed our check, as it did no better between like cases than predicting no change. Against 10 measured levels of dangling bonds at Si and SiC under SiO₂, HSE06 was 0.58 eV off on average (28% of the gap). That failed our check, as it did no better between like cases than predicting no change. On Si its +1/0 levels were on average 0.31 eV too low (28%), and its 0/−1 levels 0.13 eV too high (12%). On SiC those of a C adatom over a second-layer C, which may not be the measured centre, were 2.01 eV too high (62%). Against 46 measured levels of main-group defects in bulk crystals, placed in the middle of such stacks' channels, HSE06 gave a value for 43, and was 0.13 eV off on average (7% of the gap). That missed our marks, but beat predicting no change between like cases. Against 24 measured levels of transition metals placed likewise, HSE06 was 0.18 eV off on average (13% of the gap). That passed our check. Against 9 measured levels in insulators, which are less surely assigned, HSE06 gave a value for 7, and was 0.54 eV off on average (8% of the insulator's calculated gap), mostly too low. That missed our marks, but beat predicting no change between like cases. Against 36 measured valence offsets at insulators, HSE06 was 0.73 eV off on average (36% of their size), mostly too low. That missed our marks, but beat predicting no change between like cases. HSE06's isotropic hyperfine couplings were a median of 22% from 9 measured ones. That missed our marks, but beat predicting no change between like cases."}, {"for": ["50%: a vacancy of O, with amorphous InGaZnO₄"], "about": "Plane-wave PAW DFT, with waves that fade out about a cutoff of 510 eV and end at 561, the one k-point (¼, ¼, ¼) and 0.01 eV of Gaussian smearing. The meta-GGA r²SCAN and the screened hybrid HSE06 each relaxed all the atoms, at a fixed lattice. The learned potential PET-MAD proposed the forms. Each defect is in its lowest held charge, and a group such as OH is whole unless a note says otherwise. A layer's band edges are calculated apart, in the same functional on a k-mesh, and lined up by the potential at its inner atoms. They are the bulk material's, and lack a thin layer's confinement, though a monolayer's are those of the lone sheet. A crystal's have r²SCAN's shift from spin–orbit coupling, which nothing else has, and a glass's lie in the tails of its bands. Against 10 measured activation energies of H₂'s reaction with dangling bonds and of the H's loss, with zero-point terms, HSE06 was 0.35 eV off on average (16% of their size). That missed our marks, but beat predicting no change between like cases. The others' mean misses were: HISS 0.36 eV (17%), r²SCAN 0.39 eV (18%). At the Si and Ge of a channel, its barriers counted from H₂ in the gas were on average 0.33 eV too low (21%), and its energies to free an H atom 0.48 eV too high (18%). Some of the measured barriers count from H₂ dissolved in the oxide, which could move that first error by 0.1 eV (6%) either way. Those are all in Si, SiGe, SiC or SiO₂, and no other material's, passivant's or step's energy was checked. r²SCAN's anharmonic X–H stretches were on average 2.6% from 12 measured ones, some of them on free surfaces. That failed our check, as it did no better between like cases than predicting no change. Against 10 measured levels of dangling bonds at Si and SiC under SiO₂, HSE06 was 0.58 eV off on average (28% of the gap). That failed our check, as it did no better between like cases than predicting no change. On Si its +1/0 levels were on average 0.31 eV too low (28%), and its 0/−1 levels 0.13 eV too high (12%). On SiC those of a C adatom over a second-layer C, which may not be the measured centre, were 2.01 eV too high (62%). Against 46 measured levels of main-group defects in bulk crystals, placed in the middle of such stacks' channels, HSE06 gave a value for 43, and was 0.13 eV off on average (7% of the gap). That missed our marks, but beat predicting no change between like cases. Against 24 measured levels of transition metals placed likewise, HSE06 was 0.18 eV off on average (13% of the gap). That passed our check. Against 9 measured levels in insulators, which are less surely assigned, HSE06 gave a value for 7, and was 0.54 eV off on average (8% of the insulator's calculated gap), mostly too low. That missed our marks, but beat predicting no change between like cases. Against 36 measured valence offsets at insulators, HSE06 was 0.73 eV off on average (36% of their size), mostly too low. That missed our marks, but beat predicting no change between like cases. HSE06's isotropic hyperfine couplings were a median of 22% from 9 measured ones. That missed our marks, but beat predicting no change between like cases. For amorphous Al₂O₃ on amorphous InGaZnO₄, the HSE06 barrier for holes from amorphous InGaZnO₄ into amorphous Al₂O₃, as a mean over its interfaces, is 1.21 eV (127%) under one laboratory's measurement, and has the opposite sign, so which side's band edge is the higher is probably wrong here."}], "members": [{"member": "25%: a vacancy of O, with amorphous InGa₃Zn₂O₈", "note": "In HSE06's charge +4 the passivant has left the vacancy's neighbours, and bonds only to O197 and O93. That charge's energies and levels are those of the open vacancy with the passivant beside it. Bare: In r²SCAN charge 0 lies 0.20 eV lower, by its relaxation alone, once the defect has moved to a site nearby, which isn't counted here. Bare: In HSE06 these atoms have left their sites in the clean stack, by up to 1.8 Å: in charge +2, Al148. The energies and levels of such a charge include that rearrangement. With the passivant: In HSE06 these atoms have left their sites in the clean stack, by up to 1.9 Å: in charge +4, +2 and 0, Al148. The energies and levels of such a charge include that rearrangement. With the passivant: In charge +4 the atoms ended in different forms in HSE06 and r²SCAN, so part of their difference is one of structure.", "HSE06": 3.5, "HISS": 4.13, "TASK": 2.55, "r²SCAN": 2.49}, {"member": "50%: a vacancy of O, with amorphous InGaZnO₄", "note": "In HSE06's charge +4 the passivant has left the vacancy's neighbours, and bonds only to O197 and O93. That charge's energies and levels are those of the open vacancy with the passivant beside it. Bare: In HSE06 these atoms have left their sites in the clean stack, by up to 1.7 Å: in charge +2, Zn46, Zn49, Al148 and Al177. The energies and levels of such a charge include that rearrangement. With the passivant: In HSE06 these atoms have left their sites in the clean stack, by up to 1.7 Å: in charge +4, Zn46, Al148 and Al177. The energies and levels of such a charge include that rearrangement. With the passivant: In charge +2 the atoms ended in different forms in HSE06 and r²SCAN, so part of their difference is one of structure.", "HSE06": 3.59, "HISS": 4.26, "TASK": 2.53, "r²SCAN": 2.62}], "agreement": {"margin": 0.05, "HISS against HSE06": {"on_each_member's_sign": {"agree": 2, "disagree": 0}, "on_each_pair's_order": {"agree": 1, "disagree": 0}, "mean_difference": 0.65, "mean_absolute_difference_as_percent_of_the_mean_size": 18.3, "mean_absolute_difference_in_changes_between_members_as_percent_of_their_mean_size": 44.4}, "TASK against HSE06": {"on_each_member's_sign": {"agree": 2, "disagree": 0}, "on_each_pair's_order": {"agree": 0, "disagree": 0, "too_close_to_tell": 1}, "mean_difference": -1.01, "mean_absolute_difference_as_percent_of_the_mean_size": 28.3, "mean_absolute_difference_in_changes_between_members_as_percent_of_their_mean_size": 122.2}, "r²SCAN against HSE06": {"on_each_member's_sign": {"agree": 2, "disagree": 0}, "on_each_pair's_order": {"agree": 1, "disagree": 0}, "mean_difference": -0.99, "mean_absolute_difference_as_percent_of_the_mean_size": 27.9, "mean_absolute_difference_in_changes_between_members_as_percent_of_their_mean_size": 44.4}}}, {"quantity": "the level +1/0 with the passivant, in eV over the valence edge of the material that each member names", "methods_and_checks": [{"for": ["25%: a vacancy of O, with amorphous InGa₃Zn₂O₈"], "about": "Plane-wave PAW DFT, with waves that fade out about a cutoff of 510 eV and end at 561, the one k-point (¼, ¼, ¼) and 0.01 eV of Gaussian smearing. The meta-GGA r²SCAN and the screened hybrid HSE06 each relaxed all the atoms, at a fixed lattice. The learned potential PET-MAD proposed the forms. Each defect is in its lowest held charge, and a group such as OH is whole unless a note says otherwise. A layer's band edges are calculated apart, in the same functional on a k-mesh, and lined up by the potential at its inner atoms. They are the bulk material's, and lack a thin layer's confinement, though a monolayer's are those of the lone sheet. A crystal's have r²SCAN's shift from spin–orbit coupling, which nothing else has, and a glass's lie in the tails of its bands. Against 10 measured activation energies of H₂'s reaction with dangling bonds and of the H's loss, with zero-point terms, HSE06 was 0.35 eV off on average (16% of their size). That missed our marks, but beat predicting no change between like cases. The others' mean misses were: HISS 0.36 eV (17%), r²SCAN 0.39 eV (18%). At the Si and Ge of a channel, its barriers counted from H₂ in the gas were on average 0.33 eV too low (21%), and its energies to free an H atom 0.48 eV too high (18%). Some of the measured barriers count from H₂ dissolved in the oxide, which could move that first error by 0.1 eV (6%) either way. Those are all in Si, SiGe, SiC or SiO₂, and no other material's, passivant's or step's energy was checked. r²SCAN's anharmonic X–H stretches were on average 2.6% from 12 measured ones, some of them on free surfaces. That failed our check, as it did no better between like cases than predicting no change. Against 10 measured levels of dangling bonds at Si and SiC under SiO₂, HSE06 was 0.58 eV off on average (28% of the gap). That failed our check, as it did no better between like cases than predicting no change. On Si its +1/0 levels were on average 0.31 eV too low (28%), and its 0/−1 levels 0.13 eV too high (12%). On SiC those of a C adatom over a second-layer C, which may not be the measured centre, were 2.01 eV too high (62%). Against 46 measured levels of main-group defects in bulk crystals, placed in the middle of such stacks' channels, HSE06 gave a value for 43, and was 0.13 eV off on average (7% of the gap). That missed our marks, but beat predicting no change between like cases. Against 24 measured levels of transition metals placed likewise, HSE06 was 0.18 eV off on average (13% of the gap). That passed our check. Against 9 measured levels in insulators, which are less surely assigned, HSE06 gave a value for 7, and was 0.54 eV off on average (8% of the insulator's calculated gap), mostly too low. That missed our marks, but beat predicting no change between like cases. Against 36 measured valence offsets at insulators, HSE06 was 0.73 eV off on average (36% of their size), mostly too low. That missed our marks, but beat predicting no change between like cases. HSE06's isotropic hyperfine couplings were a median of 22% from 9 measured ones. That missed our marks, but beat predicting no change between like cases."}, {"for": ["50%: a vacancy of O, with amorphous InGaZnO₄"], "about": "Plane-wave PAW DFT, with waves that fade out about a cutoff of 510 eV and end at 561, the one k-point (¼, ¼, ¼) and 0.01 eV of Gaussian smearing. The meta-GGA r²SCAN and the screened hybrid HSE06 each relaxed all the atoms, at a fixed lattice. The learned potential PET-MAD proposed the forms. Each defect is in its lowest held charge, and a group such as OH is whole unless a note says otherwise. A layer's band edges are calculated apart, in the same functional on a k-mesh, and lined up by the potential at its inner atoms. They are the bulk material's, and lack a thin layer's confinement, though a monolayer's are those of the lone sheet. A crystal's have r²SCAN's shift from spin–orbit coupling, which nothing else has, and a glass's lie in the tails of its bands. Against 10 measured activation energies of H₂'s reaction with dangling bonds and of the H's loss, with zero-point terms, HSE06 was 0.35 eV off on average (16% of their size). That missed our marks, but beat predicting no change between like cases. The others' mean misses were: HISS 0.36 eV (17%), r²SCAN 0.39 eV (18%). At the Si and Ge of a channel, its barriers counted from H₂ in the gas were on average 0.33 eV too low (21%), and its energies to free an H atom 0.48 eV too high (18%). Some of the measured barriers count from H₂ dissolved in the oxide, which could move that first error by 0.1 eV (6%) either way. Those are all in Si, SiGe, SiC or SiO₂, and no other material's, passivant's or step's energy was checked. r²SCAN's anharmonic X–H stretches were on average 2.6% from 12 measured ones, some of them on free surfaces. That failed our check, as it did no better between like cases than predicting no change. Against 10 measured levels of dangling bonds at Si and SiC under SiO₂, HSE06 was 0.58 eV off on average (28% of the gap). That failed our check, as it did no better between like cases than predicting no change. On Si its +1/0 levels were on average 0.31 eV too low (28%), and its 0/−1 levels 0.13 eV too high (12%). On SiC those of a C adatom over a second-layer C, which may not be the measured centre, were 2.01 eV too high (62%). Against 46 measured levels of main-group defects in bulk crystals, placed in the middle of such stacks' channels, HSE06 gave a value for 43, and was 0.13 eV off on average (7% of the gap). That missed our marks, but beat predicting no change between like cases. Against 24 measured levels of transition metals placed likewise, HSE06 was 0.18 eV off on average (13% of the gap). That passed our check. Against 9 measured levels in insulators, which are less surely assigned, HSE06 gave a value for 7, and was 0.54 eV off on average (8% of the insulator's calculated gap), mostly too low. That missed our marks, but beat predicting no change between like cases. Against 36 measured valence offsets at insulators, HSE06 was 0.73 eV off on average (36% of their size), mostly too low. That missed our marks, but beat predicting no change between like cases. HSE06's isotropic hyperfine couplings were a median of 22% from 9 measured ones. That missed our marks, but beat predicting no change between like cases. For amorphous Al₂O₃ on amorphous InGaZnO₄, the HSE06 barrier for holes from amorphous InGaZnO₄ into amorphous Al₂O₃, as a mean over its interfaces, is 1.21 eV (127%) under one laboratory's measurement, and has the opposite sign, so which side's band edge is the higher is probably wrong here."}], "members": [{"member": "25%: a vacancy of O, with amorphous InGa₃Zn₂O₈", "note": "In HSE06 these two charges are never the lowest together. In HSE06's charge +4 the passivant has left the vacancy's neighbours, and bonds only to O197 and O93. That charge's energies and levels are those of the open vacancy with the passivant beside it. Bare: In r²SCAN charge 0 lies 0.20 eV lower, by its relaxation alone, once the defect has moved to a site nearby, which isn't counted here. Bare: In HSE06 these atoms have left their sites in the clean stack, by up to 1.8 Å: in charge +2, Al148. The energies and levels of such a charge include that rearrangement. With the passivant: In HSE06 these atoms have left their sites in the clean stack, by up to 1.9 Å: in charge +4, +2 and 0, Al148. The energies and levels of such a charge include that rearrangement. With the passivant: In charge +4 the atoms ended in different forms in HSE06 and r²SCAN, so part of their difference is one of structure.", "HSE06": 1.19, "HISS": 1.55, "TASK": 0.15, "r²SCAN": 0.38}, {"member": "50%: a vacancy of O, with amorphous InGaZnO₄", "note": "In HSE06 these two charges are never the lowest together. In HSE06's charge +4 the passivant has left the vacancy's neighbours, and bonds only to O197 and O93. That charge's energies and levels are those of the open vacancy with the passivant beside it. Bare: In HSE06 these atoms have left their sites in the clean stack, by up to 1.7 Å: in charge +2, Zn46, Zn49, Al148 and Al177. The energies and levels of such a charge include that rearrangement. With the passivant: In HSE06 these atoms have left their sites in the clean stack, by up to 1.7 Å: in charge +4, Zn46, Al148 and Al177. The energies and levels of such a charge include that rearrangement. With the passivant: In charge +2 the atoms ended in different forms in HSE06 and r²SCAN, so part of their difference is one of structure.", "HSE06": 1.99, "HISS": 2.46, "TASK": 0.87}], "agreement": {"margin": 0.05, "HISS against HSE06": {"on_each_member's_sign": {"agree": 2, "disagree": 0}, "on_each_pair's_order": {"agree": 1, "disagree": 0}, "mean_difference": 0.415, "mean_absolute_difference_as_percent_of_the_mean_size": 26.1, "mean_absolute_difference_in_changes_between_members_as_percent_of_their_mean_size": 13.7}, "TASK against HSE06": {"on_each_member's_sign": {"agree": 2, "disagree": 0}, "on_each_pair's_order": {"agree": 1, "disagree": 0}, "mean_difference": -1.08, "mean_absolute_difference_as_percent_of_the_mean_size": 67.9, "mean_absolute_difference_in_changes_between_members_as_percent_of_their_mean_size": 10.0}}}]}